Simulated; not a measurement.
{"formula": "Rb2CrF6", "space_group": "Fm-3m", "property": "magnetic ground state among collinear orders", "method": {"name": "r²SCAN+U (U = 1 eV on Cr)", "program": "dft", "known_error": "On oxides and halides with a U in our tests, it told rightly whether a magnet has a net moment or is an antiferromagnet in 158 of 184, missed measured ordered moments by 0.3 μB on average, and gave an order to 10 of 11 that really have none. Its competing phases and elements may have used one too. Put on one zero, their energies agreed within 0.13 meV per atom in nine of ten, but about one magnetic run in fifty ended in another state."}, "notes": ["The moments are spins alone, and a site's is that within a sphere whose radius is about 0.4 of its atom's shortest bond.", "A real form can lie above another if it is made at high pressure or temperature. DFT can also misrank two forms, as r²SCAN puts rutile above anatase, and hcp Co above bcc.", "In our tests on five chlorides and bromides, the gap in r²SCAN with a U was up to 1.5 eV too narrow. We have tested no fluoride, whose gap may be several eV too narrow."], "caution": "Some of these results are doubtful; see the notes after them.", "values": {"magnetic_order": "ferromagnetic", "kind_of_order_is_decided_in_this_method": false, "net_moment_μB_per_formula_unit": 2.0, "magnetisation_T": 0.15, "site_moments_μB": {"Cr": 1.63}, "list_of_orders": [{"order": "parallel spins", "energy_meV_per_magnetic_atom": 0}, {"order": "spins opposed in half of the Cr–Cr pairs at 6.00 Å", "energy_meV_per_magnetic_atom": 0.1}, {"order": "spins opposed in 2/3 of the Cr–Cr pairs at 6.00 Å", "energy_meV_per_magnetic_atom": 0.2}, {"order": "no moments", "energy_meV_per_magnetic_atom": 2084}]}, "structure": {"cell": {"a": 8.49}, "sites": [["Rb", "8c", 0.25, 0.25, 0.25], ["Cr", "4a", 0, 0, 0], ["F", "24e", 0.2153, 0, 0]], "relaxed_in": "r²SCAN+U (U = 1 eV on Cr)", "starting_structure": "a calculated one from the Materials Project"}, "ground_state": {"method": "r²SCAN+U", "program": "dft", "energy_above_hull_meV_per_atom": 8}, "notes_on_the_results": {"notes": ["By their coarse meshes of k-points, the list's energies can be several meV off.", "The lowest orders that were compared lie within 1 meV per magnetic atom of each other, so in this method the crystal would order only below about 10 K, if at all, unless other pairs of spins couple more strongly.", "The crystal lies 8 meV per atom above another structure of this formula, one from OQMD in space group P-3m1.", "The magnetic order is undecided, since the lowest states are too close to rank with confidence. One of them has opposed spins and no net moment, and the values are for another.", "This is the lowest state found from four collinear starts. The list's distances and energies, per Cr, are from rougher runs with fewer k-points, on the structure relaxed from parallel spins. With the full k-points, and relaxed only where that promised a gain, the best other state lies 0.1 meV per Cr higher. In the list, the state at +2084 is a metal.", "The electrons with a U may settle in several states, and this is the lowest that a search found in this cell. The orbitals with a U have less symmetry than the starting structure, and the atoms were free to follow. A run that starts from free atoms' orbitals, with high parallel spins, ends instead in a metal. That lies 41 meV per atom above the lowest state that a search of the orbitals finds, with both on a starting guess that a learned potential had relaxed and DFT hadn't."]}}